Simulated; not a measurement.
{"formula": "Ca5Se4S", "space_group": "Immm", "property": "large polarons", "method": {"name": "r²SCAN+rVV10, by Fröhlich's model and Feynman's solution of it, from the band masses, the Born charges and the vibrations at Γ, with the response to a field in r²SCAN", "program": "dft", "known_error": "In our tests on six simple semiconductors and halides, the electrons' coupling lay within 20% of the value that follows from measurements in five (listed by Devreese, arXiv:cond-mat/0004497) and was half of it in CuCl (whose measured phonon we took from memory), and holes, edges of d or f bands and compounds of Pb, Bi or Po weren't tested."}, "notes": ["Spin–orbit coupling is left out. Where an edge is made of the levels of Se, other than s levels, it can change that carrier's mass severalfold, and the other values change with the mass.", "Masses are in electron masses, at the polar phonons' energy from each band edge, and α is the Fröhlich coupling. The model leaves out short-range forces, which can trap a carrier whatever its α.", "Here k is in the reciprocal vectors of the cell that is given.", "The remaining notes are on the crystal's structure and ground state.", "The gap in r²SCAN+rVV10 is typically 20 to 30% too narrow, by our tests."], "values": {"electron_frohlich_coupling": null, "electron_polaron_binding_meV": null, "electron_polaron_mass_m_e": null, "hole_frohlich_coupling": 1.65, "hole_polaron_binding_meV": 59, "hole_polaron_mass_m_e": 0.93, "mean_longitudinal_polar_phonon_meV": 35}, "structure": {"cell": {"a": 4.141, "b": 5.866, "c": 20.731}, "sites": [["Ca", "2a", 0, 0, 0], ["Ca", "4i", 0, 0, 0.2008], ["Ca", "4i", 0, 0, 0.4041], ["Se", "4j", 0.5, 0, 0.0995], ["Se", "4j", 0.5, 0, 0.3017], ["S", "2d", 0.5, 0, 0.5]], "relaxed_in": "r²SCAN+rVV10", "starting_structure": "a calculated one from the Alexandria database"}, "ground_state": {"method": "r²SCAN+rVV10", "program": "dft", "energy_above_hull_meV_per_atom": 6, "magnetic_order": "none"}, "notes_on_the_results": {"notes": ["ε∞ is 5.01 and ε₀ is 10.8, and 1/ε∞ − 1/ε₀, as a mean over directions, is 0.107. The longitudinal polar modes that screen most lie at about 35 meV.", "Electrons, at the zone-boundary point k = (0.5, 0, 0.5): the conductivity mass is 0.40, and α uses ⟨√m⟩² = 0.44. Summed over the polar modes, α is 1.41, and with a mean phonon of 35 meV the length √(ħ/2mω) is 15.6 Å. The polaron is bound by 50.4 meV, and its mass is 0.54. With the band's anisotropy, the coupling adds to the polaron's mass, to first order, as α = 1.60 would in a round band. By direction and band, the masses run from about 0.29 to 1.4 or more, so one mass stands for them only roughly. None of these numbers for the electrons counts as a value, since in r²SCAN+rVV10 another valley at the zone-boundary point k = (0, 0, 1), or a flat stretch of the band, lies within 0.05 eV of their edge, and the model leaves that out.", "Holes, at Γ: the conductivity mass is 0.67, and α uses ⟨√m⟩² = 0.61, over 2 bands. Summed over the polar modes, α is 1.65, and with a mean phonon of 35 meV the length √(ħ/2mω) is 13.3 Å. The polaron is bound by 59.4 meV, and its mass is 0.93. The bands' mixing, which is left out, would make the polaron heavier. By direction and band, the masses run from about 0.29 to 1.1 or more, so one mass stands for them only roughly.", "Each band within 0.12 eV of an edge is calculated out to 0.4 Å⁻¹ from it, and interpolated smoothly between the calculated directions. The conductivity mass is from the carriers' mean squared speed in those bands, by Boltzmann's weights. Their kT is set to two fifths of the phonons' energy, so that a parabolic band's current would be carried at that energy.", "For the coupling and the range of masses, a band is taken as a parabola in each direction, which understates α and the polaron's mass where it flattens further out. Where it doesn't reach the phonons' energy, the parabola is fitted where it comes nearest to that, and is rough. In the coupling, a split-off band counts by its Boltzmann factor at 300 K, or is left out if it's over 0.04 eV away and flat in some direction. A polaron's mass is the conductivity mass times the factor that Feynman's whole solution gives for the ellipsoid that best fits its band."]}, "run_times": {"this_property": ["r²SCAN+rVV10 finite-difference Γ-point phonons with their ground state (10 atoms, 64 k-points): 62 s on 16 vCPUs (AMD EPYC).", "r²SCAN DFPT permittivity and Born charges with their ground state (10 atoms, 64 k-points, further k-points of its own for the field's response): 25 s on 16 vCPUs (AMD EPYC).", "r²SCAN+rVV10 single point with band energies, 2 runs (10 atoms, 40 k-points): 8 s (bands at 56 k-points) and 10 s (bands at 105 k-points) on 16 vCPUs (AMD EPYC).", "r²SCAN+rVV10 single point with band energies, 2 runs (10 atoms, 40 k-points, bands at 4 k-points): 8 to 9 s each on 4 vCPUs (AMD EPYC).", "Together these used 29 vCPU-minutes."]}}